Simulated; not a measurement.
{"formula": "BaCu3Pd4O12", "space_group": "Im-3", "property": "orbital make-up of the electronic states", "method": {"name": "r²SCAN+U (U = 3 eV on Cu), with Löwdin's projections of the states", "program": "our DFT code", "known_error": "In our tests on eleven compounds of Cr to Ni, VASP's U, which acts on other orbitals than our DFT code's, gave the d states 1 to 9 points more of the valence edge, in one made the lowest empty state another band's, and moved the d states' centre up by up to 0.4 eV and the anion's p down by up to 0.6 in the five where those were compared, while another choice of orbitals often changes a share by 10 to 60% of itself."}, "notes": ["Our DFT code projects the states on free atoms' orbitals, made orthogonal by Löwdin's method, and our own script averages over energy, so counts and shares are approximate.", "A shell's centre is the mean energy of the middle 80% of its filled states, over all its element's atoms, and its marks are the means around their 10% and 90% points. Its count includes its share of the bonds, so a formally empty shell has one too.", "What a shell has below the lowest energy that is counted, as in the 2s bands of N, O and F, is left out, so its count can be short.", "Energies are from the Fermi level, and states are counted down to −12 eV, or −17 for Ba 5p. A shell may have gaps between its marks, so its centre is a mean and needn't be a level. Weight in a distant band can pull a mark far out, and the centre too.", "The U lowers the filled states of the shell that it acts on and raises the empty ones, so these figures depend on its size.", "Densities of states are of both spins, and are converged to about 5%, except beside narrow peaks and in dips. Those at the Fermi level are averaged over about 0.1 eV, so beside a steep edge they take in its tail.", "The rest of the states lies in shells that aren't named, such as most elements' outer s, or in no orbital, as between the atoms. Most metals' empty p shells aren't projected on, so their neighbours' counts and shares take in part of that weight.", "The empty d shell of Ba is projected on for the shares, and not for the counts.", "The d shell of Ba is wide enough to take in part of the neighbours' states, so its weight at the Fermi level can be too high.", "These states are calculated without spin–orbit coupling, which would split Ba 5p.", "The remaining notes are on the crystal's structure and ground state.", "r²SCAN+U can choose the wrong magnetic order, or give one to a crystal that really has none."], "caution": "The crystal's structure or ground state is in some doubt; see the notes after the results.", "structure": {"cell": {"a": 7.545}, "sites": [["Ba", "2a", 0, 0, 0], ["Cu", "6b", 0, 0.5, 0.5], ["Pd", "8c", 0.25, 0.25, 0.25], ["O", "24g", 0, 0.1796, 0.3176]], "relaxed_in": "r²SCAN+U (U = 3 eV on Cu)", "starting_structure": "a calculated one from the Alexandria database"}, "values": {"filled_shells": {"Ba 5p": {"electrons_per_atom": 5.9, "centre_eV": -10.23, "lower_mark_eV": -10.4, "upper_mark_eV": -6.7}, "Cu 3d": {"electrons_per_atom": 9.2, "centre_eV": -3.6, "lower_mark_eV": -5.8, "upper_mark_eV": -1.8}, "Pd 4d": {"electrons_per_atom": 7.9, "centre_eV": -4.08, "lower_mark_eV": -6.7, "upper_mark_eV": -1.0}, "O 2p": {"electrons_per_atom": 5.0, "centre_eV": -3.29, "lower_mark_eV": -6.5, "upper_mark_eV": -0.6}}, "states_at_the_fermi_level_per_eV_per_atom": 0.18, "mean_states_per_eV_per_atom_in_ranges_from_the_fermi_level": {"−1.5 to 0 eV": 0.8, "−0.3 to 0 eV": 0.67, "0 to 0.3 eV": 0.088, "0 to 1.5 eV": 0.23}, "shares_at_the_fermi_level_percent": {"O 2p": 62, "Pd 4d": 17, "Cu 3d": 15, "the rest": 5}, "states_at_the_fermi_level_per_eV_per_atom_of_its_element": {"Ba 5d": 0.015, "Cu 3d": 0.19, "Pd 4d": 0.16, "O 2p": 0.19}}, "ground_state": {"method": "r²SCAN+U", "program": "our DFT code", "energy_above_hull_meV_per_atom": 52, "magnetic_order": "ferromagnetic", "kind_of_order_is_decided_in_this_method": false}, "notes_on_the_results": {"notes": ["Within 1.5 eV of the Fermi level the density of states, per eV and atom and averaged over about 0.1 eV, is highest (0.95) at −0.40 eV. Within 1.5 eV of the Fermi level it is lowest (0.090) at +0.15 eV.", "The remaining notes are on the crystal's structure and ground state.", "The magnetic order is undecided, since the lowest states are too close to rank with confidence.", "The electrons with a U may settle in several states, and this is the lowest that a search found in this cell.", "The crystal comes out as a metal with its U, which suits insulators: a U favours moments, and an order of charges or orbitals that would open a gap can be missed."]}, "run_times": {"this_property": ["Our DFT code, r²SCAN+U single point with density of states, 2 runs (20 atoms, 7×7×7 k-mesh, 12×12×12 k-mesh for the density of states, spin-polarised): 45 to 46 s each on 16 vCPUs (Intel Xeon).", "Of these, the runs added for the analysis of the shells (methods run: r²SCAN+U) used 12 vCPU-minutes.", "Of these, the runs added for the analysis of the Fermi level (methods run: r²SCAN+U) used 12 vCPU-minutes.", "A calculation may also rest on runs that weren't added for it."]}}